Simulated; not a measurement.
{"formula": "Mg2SBr2", "space_group": "R-3m", "property": "relaxed structure and formation energy", "method": {"name": "r²SCAN+rVV10", "program": "dft", "known_error": "On layered crystals in our tests, it missed measured formation enthalpies by 0.08 eV per atom and volumes by 1.9% on average. Its competing phases and elements may have used any of our builds. Put on one zero, their energies agreed within 0.13 meV per atom in nine of ten, but about one magnetic run in fifty ended in another state."}, "notes": ["The hull is built from a list of measured and predicted phases of these elements, in the same method. Most of those were relaxed by a learned potential and then loosely by DFT, which in a few left the potential's cell as it was.", "The gap in r²SCAN+rVV10 is typically 20 to 30% too narrow, by our tests."], "structure": {"cell": {"a": 3.749, "c": 27.881}, "sites": [["Mg", "6c", 0, 0, 0.3866], ["S", "3a", 0, 0, 0], ["Br", "6c", 0, 0, 0.2254]], "relaxed_in": "r²SCAN+rVV10", "before_relaxation": {"source": "a calculated one from the Alexandria database", "space_group": "C2/m", "cell": {"a": 6.56, "b": 3.786, "c": 10.515, "beta": 103.2}, "sites": [["Mg", "4i", 0.3874, 0, 0.1462], ["S", "2a", 0, 0, 0], ["Br", "4i", 0.2246, 0, 0.7036]]}}, "values": {"formation_energy_eV_per_atom": -1.698, "energy_above_hull_meV_per_atom": 8, "cohesive_energy_eV_per_atom": 3.63, "band_gap_eV": 4.6, "gap_is_direct": false, "least_direct_gap_eV": 4.9, "density_g_per_cm3": 3.53, "volume_Å3_per_atom": 22.63, "magnetic_order": "none", "dimensions_of_bonding": 2, "is_polar": false, "nearest_neighbours_Å": {"Mg–S": 2.63, "Mg–Br": 2.65}, "neighbours": {"Mg": "3 S at 2.63 Å and 3 Br at 2.65 Å [MgS₃Br₃ octahedron]", "S": "6 Mg at 2.63 Å", "Br": "3 Mg at 2.65 Å"}, "shortest_distances_of_other_pairs_Å": {"Mg–Mg": 3.68}, "lowest_mixture_of_other_formulas": [{"formula": "MgBr2", "space_group": "P-3m1", "share_of_atoms": 0.6, "formation_energy_eV_per_atom": -1.71, "structure_is_from": "the Materials Project"}, {"formula": "MgS", "space_group": "Fm-3m", "share_of_atoms": 0.4, "formation_energy_eV_per_atom": -1.699, "structure_is_from": "the Materials Project"}], "energy_above_that_mixture_meV_per_atom": 8}, "notes_on_the_results": {"notes": ["DFT reaches this structure both by itself and after a learned potential has taken the relaxation's first steps. No distortion of lower symmetry was looked for, except any that an order of spins or orbitals brings, so the crystal may be unstable against one.", "The crystal's relaxation began in space group C2/m with 5 atoms in the primitive cell, and ended within 0.03 Å of the higher symmetry of space group R-3m.", "Through its 3 S and 3 Br, Mg shares edges with 9 Mg, and corners with 3 Mg (Mg–S–Mg 180°).", "The strongest bonds, judged by their lengths, form layers, and the shortest contact between those is Br–Br at 3.92 Å.", "The formation energy is relative to hcp Mg, orthorhombic S₈ and solid Br₂.", "No other structure of this formula was found to lie lower.", "No moments survive from a start with parallel spins.", "The band gap is indirect, from Γ to the zone-boundary point k = (0.5, 0, 0.5). The least direct gap lies at Γ. Here k is in the reciprocal axes of the conventional cell."]}, "run_times": {"relaxation_and_ground_state": ["The learned potential PET-MAD, first guess at the structure, which DFT may not use (5 atoms): 10 s on 4 vCPUs (Intel Xeon).", "r²SCAN+rVV10 single point, 2 runs (5 atoms, 72 k-points, spin-polarised): 4 s each on 4 vCPUs (Intel Xeon 6975P-C).", "r²SCAN+rVV10 relaxation, 3 runs (5 atoms): from 7 s (72 k-points, 7 steps) to 17 s (363 k-points, 3 steps) on 4 vCPUs, summing to 34 s.", "r²SCAN+rVV10 relaxation (5 atoms, 54 k-points, 5 steps): 3 s on one H100 GPU.", "r²SCAN+rVV10 single point with band energies, 3 runs (5 atoms, 72 k-points): from 4 s (bands at 43 k-points) to 5 s (bands at 165 k-points) on 4 vCPUs, summing to 13 s.", "Together these used 4.3 vCPU-minutes and 3 s of an H100."]}}